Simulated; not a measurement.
{"material": "amorphous SiO₂/largely crystalline HfO₂ with an oxide layer of 50% Al and 50% Ho, at 10.9×10¹⁴ cations/cm²", "family": "thinner and thicker dipole layers between amorphous silica and largely crystalline hafnia", "design": {"dopant": "Al", "codopant": "Ho", "share": 50, "cations": 12}, "added_cations_1e14_per_cm2": {"Al": 5.44, "Ho": 5.44}, "method": "Learned potentials made this structure. NEP89 quenched the two films, and PET-MAD relaxed them, and then, with every mass set to 25 u, melted the middle of the stack at 5000 K, held it at 3200 K for 4.5 ps, cooled it to 1400 K in 9 ps and then to 100 K, and relaxed it. r²SCAN in our DFT code at 500 eV (PAW, Γ point, dipole correction) then relaxed it for up to 12 steps, towards 0.12 eV/Å. Atoms tagged 0 stayed where the potentials put them, and those tagged 2 moved as one body. The undoped stacks' and crystalline oxides' values were calculated beforehand in our DFT code, with the same PAW files. A threshold shift is the vacuum step of a blank, which is the same stack with a layer of HfO₂, less this stack's. The learned potential is poor for open 4f shells, so it melted Y in place of Ho, and only the DFT relaxation tells the two apart. There Ho is trivalent, with its 4f electrons held in the core, so their levels are left out of the gap. The blank's layer has as many cations as this one. What HSE06 adds to the blank is taken from a blank with eight. No cell was tested for whether bonds still join the silica to the hafnia.", "check_against_measurements": "At this dose the method failed its check. With La, Al and Y, mean shifts from the blank were 0.37 V off, where predicting no shift gives 0.29, though the three came out in the measured order. From the stack with no layer, which wasn't the check's zero, they were 0.20 V off. The measured values were interpolated or scaled from other doses, and the other elements and quantities are unchecked at this one. Measured with Al alone, in other stacks: +40 mV for each 10¹⁴/cm² (Suarez-Segovia et al., IEEE Electron Device Letters), and +0.12 V for 0.56 nm of its oxide (Zheng et al., IEEE Transactions on Electron Devices, 2022). No measured shift was compared for Ho.", "limits": "There is no silicon channel, gate metal or fixed charge, and the layer was put at the interface by hand. The potentials have no explicit long-range electrostatics. PET-MAD's energies favour large dipoles more than r²SCAN's do, so it probably exaggerates differences between layers. The slab's free faces can set its gap. The melt's height is fixed by an assumed volume for each oxide, which the added thickness mostly repeats.", "note": "This is one small glass. Its step scatters from glass to glass by 0.6 to 1.2 V, depending on the layer, so only the mean of many is a prediction. A state's shares are as our DFT code divides it among the atoms, and another division would give other shares.", "caution": "Some of these results are doubtful; see the notes after them.", "zero_of_the_shifts": "The blank only adds HfO₂ to HfO₂, which should shift nothing, yet its vacuum step lies 0.41 ± 0.05 V from that of the stack with no layer, for an unknown cause. So the zero of these shifts is unsure by about that much, and those from the blank were mostly more negative than the measured ones. This layer's mean shift is negative from the blank and positive from the stack with no layer, so the calculation doesn't show which way it moves a threshold.", "threshold_shift_of_all_cells_V": {"mean": -0.282, "standard_error": 0.087, "cells": 128, "mean_from_the_stack_with_no_layer": 0.128}, "r2SCAN": {"vacuum_step_hafnia_less_silica_eV": -0.808, "slab_gap_eV": 4.007, "highest_filled_state_shares": {"O": 0.93, "Si": 0.0, "Hf": 0.06, "Ho": 0.0, "Al": 0.0}, "lowest_empty_state_shares": {"O": 0.47, "Si": 0.01, "Hf": 0.46, "Ho": 0.05, "Al": 0.01}, "threshold_shift_V": -0.549, "largest_force_left_eV_per_angstrom": 0.245, "dopants": {"Al": {"effective_coordination_number": 4.09, "oxygen_bond_angstrom": 1.781, "share_of_its_oxygens_on_Si": 0.27, "share_of_its_oxygens_on_Hf": 0.45}, "Ho": {"effective_coordination_number": 4.9, "oxygen_bond_angstrom": 2.248, "share_of_its_oxygens_on_Si": 0.36, "share_of_its_oxygens_on_Hf": 0.36}}, "Si_O_Si_bridges": 43, "oxygens_on_one_Si": 11, "O_O_bonds": 0}, "structure_from_the_learned_potentials": {"cell_angstrom": [10.5, 10.5, 30.0], "elements": "O Si O Si O O O Si Si Si Si O O O O O O O Si O O O O O O O O Si Si O O O Si Si Si Si O O O O O Si O Si Si O O Si O O O Si Si Si O O Si O O O O O O O O O O Si Si O O Si O O O O Hf O Hf O Hf O O O O O O O Hf O O O O Hf O Hf Hf Hf Hf Hf O O O O O O O O Hf Hf O O O O O O O O Hf Hf O O Hf O Hf O O Hf O Hf O Hf O O Hf O Hf O Hf Hf O Hf O O O O Ho O Ho Ho O O O O O Al O O O Ho Al Al O Al O O Ho O O Al Al O Ho O", "tags": "111000110111011110001100110111010010110011110001111000000001000001000001122112111111121221121221221122221211112111222112122222222112112122121122111111111111111111111111111111", "positions_angstrom": [[8.49, 1.409, 13.056], [3.079, 2.444, 12.309], [6.348, 2.555, 9.935], [8.991, 2.382, 6.556], [5.299, 9.043, 7.455], [9.316, 6.219, 5.47], [3.071, 1.815, 13.781], [8.781, 0.341, 11.882], [4.609, 7.704, 8.038], [1.958, 4.979, 11.499], [5.888, 2.444, 11.482], [5.953, 0.861, 19.026], [9.418, 9.768, 7.817], [0.618, 1.045, 18.795], [7.163, 5.222, 9.92], [4.479, 8.024, 12.037], [4.191, 5.338, 9.795], [3.86, 3.095, 8.343], [1.38, 1.75, 6.915], [6.755, 5.609, 5.462], [2.074, 3.746, 12.588], [4.662, 7.73, 9.652], [10.026, 8.776, 5.469], [5.055, 3.831, 6.203], [6.972, 3.634, 12.155], [8.362, 0.946, 10.4], [8.08, 2.36, 7.909], [4.429, 6.676, 10.925], [9.726, 5.054, 11.269], [8.43, 5.835, 12.034], [10.437, 7.407, 7.667], [8.181, 9.398, 12.406], [5.292, 5.45, 6.136], [2.692, 6.386, 6.487], [2.564, 0.732, 9.602], [8.342, 5.941, 9.095], [5.662, 5.972, 11.85], [9.754, 5.559, 9.756], [0.071, 2.704, 6.828], [8.96, 0.892, 5.851], [1.947, 4.293, 10.031], [2.652, 9.452, 16.984], [3.002, 6.18, 11.79], [0.678, 9.433, 11.117], [9.948, 10.167, 6.319], [8.339, 5.241, 7.655], [8.464, 3.611, 5.637], [7.447, 1.568, 9.207], [10.396, 0.209, 11.709], [1.861, 9.881, 10.139], [4.505, 3.165, 11.946], [4.161, 2.634, 6.821], [5.199, 0.071, 7.97], [8.218, 5.172, 6.036], [0.951, 0.298, 6.316], [2.693, 2.35, 6.149], [10.4, 7.28, 6.036], [2.547, 5.174, 7.58], [3.906, 0.121, 8.948], [10.209, 8.562, 10.144], [8.208, 7.57, 8.936], [5.4, 6.366, 7.503], [3.919, 6.022, 5.452], [6.625, 0.3, 8.677], [1.715, 1.569, 8.478], [2.717, 1.602, 10.984], [4.995, 1.237, 6.844], [9.597, 8.398, 8.667], [3.162, 4.442, 8.908], [3.12, 7.67, 7.381], [1.366, 6.71, 5.635], [6.98, 5.204, 11.511], [1.265, 6.311, 17.475], [1.806, 9.721, 24.543], [1.807, 6.224, 24.548], [8.552, 2.555, 20.44], [4.894, 2.979, 19.194], [1.804, 2.721, 24.544], [10.029, 9.809, 18.984], [8.667, 6.262, 20.488], [4.903, 9.537, 19.368], [0.936, 6.639, 20.471], [3.216, 2.172, 19.587], [6.482, 4.452, 19.084], [6.063, 2.728, 20.919], [4.211, 4.474, 22.534], [2.4, 8.242, 15.869], [9.461, 4.479, 22.533], [2.957, 7.972, 24.119], [9.409, 7.875, 18.345], [0.113, 2.728, 16.356], [9.464, 7.971, 22.534], [0.982, 6.396, 14.498], [2.953, 0.972, 24.116], [6.732, 0.974, 22.731], [10.311, 5.964, 18.972], [0.371, 9.722, 23.014], [5.622, 6.223, 23.018], [2.177, 8.251, 20.313], [7.593, 7.925, 20.749], [9.458, 0.978, 22.531], [1.486, 4.474, 22.729], [9.497, 9.726, 24.482], [9.495, 2.726, 24.484], [6.09, 6.265, 20.906], [9.499, 6.223, 24.49], [7.315, 9.417, 16.378], [6.676, 6.228, 17.371], [1.782, 1.205, 20.449], [7.778, 4.336, 20.711], [6.736, 4.475, 22.728], [3.88, 4.876, 18.634], [6.462, 8.13, 19.068], [3.876, 7.602, 19.481], [4.207, 0.973, 22.534], [7.058, 6.223, 24.547], [4.248, 9.724, 24.492], [4.186, 9.51, 17.511], [8.098, 7.699, 16.634], [8.203, 0.974, 24.116], [8.605, 9.651, 20.454], [4.248, 6.221, 24.487], [8.207, 7.972, 24.118], [1.491, 7.973, 22.728], [2.954, 4.471, 24.118], [7.055, 2.725, 24.545], [6.738, 7.972, 22.73], [5.618, 2.724, 23.018], [7.057, 9.722, 24.544], [7.459, 0.922, 20.445], [0.888, 4.166, 18.588], [5.619, 9.722, 23.019], [9.958, 8.186, 15.692], [3.262, 9.976, 20.431], [0.368, 2.724, 23.015], [8.906, 5.464, 16.532], [8.205, 4.474, 24.117], [1.482, 0.973, 22.727], [9.892, 2.641, 18.133], [0.37, 6.224, 23.018], [7.981, 2.882, 17.201], [5.399, 6.282, 18.989], [4.213, 7.979, 22.537], [4.245, 2.723, 24.486], [5.302, 1.242, 15.168], [8.945, 4.463, 18.906], [5.854, 9.504, 12.851], [7.878, 6.936, 14.618], [0.824, 4.056, 14.938], [4.705, 3.382, 15.399], [9.582, 3.494, 11.462], [0.548, 5.677, 11.932], [0.675, 2.641, 21.02], [1.616, 9.059, 18.278], [1.046, 8.552, 12.426], [3.715, 0.536, 14.882], [4.037, 9.572, 14.012], [2.491, 0.311, 16.125], [5.88, 0.953, 12.004], [9.609, 7.693, 13.571], [8.622, 3.086, 12.868], [0.938, 7.27, 16.045], [6.492, 4.407, 15.088], [7.635, 4.597, 17.58], [8.637, 0.696, 18.48], [6.134, 9.704, 21.024], [6.791, 1.039, 16.894], [2.714, 4.29, 16.081], [5.218, 2.712, 17.312], [8.018, 5.185, 15.0], [2.315, 4.796, 17.737], [9.168, 4.18, 14.084], [2.801, 7.862, 13.521], [0.691, 9.704, 20.754]]}, "structure_after_r2SCAN": {"cell_angstrom": [10.5, 10.5, 30.0], "elements": "O Si O Si O O O Si Si Si Si O O O O O O O Si O O O O O O O O Si Si O O O Si Si Si Si O O O O O Si O Si Si O O Si O O O Si Si Si O O Si O O O O O O O O O O Si Si O O Si O O O O Hf O Hf O Hf O O O O O O O Hf O O O O Hf O Hf Hf Hf Hf Hf O O O O O O O O Hf Hf O O O O O O O O Hf Hf O O Hf O Hf O O Hf O Hf O Hf O O Hf O Hf O Hf Hf O Hf O O O O Ho O Ho Ho O O O O O Al O O O Ho Al Al O Al O O Ho O O Al Al O Ho O", "tags": "111000110111011110001100110111010010110011110001111000000001000001000001122112111111121221121221221122221211112111222112122222222112112122121122111111111111111111111111111111", "positions_angstrom": [[8.616, 1.413, 13.103], [3.117, 2.528, 12.243], [6.301, 2.48, 9.967], [8.991, 2.382, 6.556], [5.299, 9.043, 7.455], [9.316, 6.219, 5.47], [2.854, 1.963, 13.714], [8.817, 0.372, 11.876], [4.609, 7.704, 8.038], [2.001, 5.135, 11.347], [6.016, 2.295, 11.554], [5.975, 0.922, 18.545], [9.418, 9.768, 7.817], [0.597, 1.096, 18.42], [7.148, 5.204, 9.881], [4.76, 7.946, 12.177], [4.184, 5.283, 9.836], [3.86, 3.095, 8.343], [1.38, 1.75, 6.915], [6.755, 5.609, 5.462], [2.286, 3.949, 12.452], [4.674, 7.706, 9.659], [10.026, 8.776, 5.469], [5.055, 3.831, 6.203], [7.104, 3.538, 12.092], [8.388, 0.99, 10.397], [8.08, 2.36, 7.909], [4.524, 6.714, 10.98], [9.764, 5.022, 11.226], [8.436, 5.782, 11.96], [10.437, 7.407, 7.667], [8.31, 9.405, 12.399], [5.292, 5.45, 6.136], [2.692, 6.386, 6.487], [2.587, 0.766, 9.592], [8.342, 5.941, 9.095], [5.614, 5.743, 11.848], [9.759, 5.544, 9.721], [0.071, 2.704, 6.828], [8.96, 0.892, 5.851], [1.875, 4.352, 9.94], [2.61, 9.498, 16.7], [2.963, 6.404, 11.628], [0.686, 9.493, 11.084], [9.948, 10.167, 6.319], [8.339, 5.241, 7.655], [8.464, 3.611, 5.637], [7.444, 1.564, 9.208], [10.433, 0.296, 11.632], [1.911, 9.923, 10.161], [4.663, 3.008, 12.13], [4.161, 2.634, 6.821], [5.199, 0.071, 7.97], [8.218, 5.172, 6.036], [0.951, 0.298, 6.316], [2.693, 2.35, 6.149], [10.4, 7.28, 6.036], [2.547, 5.174, 7.58], [3.906, 0.121, 8.948], [10.234, 8.589, 10.124], [8.208, 7.57, 8.936], [5.4, 6.366, 7.503], [3.919, 6.022, 5.452], [6.625, 0.3, 8.677], [1.715, 1.569, 8.478], [2.782, 1.722, 10.905], [4.995, 1.237, 6.844], [9.597, 8.398, 8.667], [3.162, 4.442, 8.908], [3.12, 7.67, 7.381], [1.366, 6.71, 5.635], [6.988, 5.106, 11.47], [1.312, 6.403, 17.213], [1.976, 9.796, 24.087], [1.977, 6.299, 24.091], [8.696, 2.529, 19.916], [4.958, 3.042, 18.789], [1.974, 2.796, 24.088], [10.084, 9.835, 18.612], [8.728, 6.257, 20.153], [4.939, 9.607, 18.933], [1.001, 6.675, 20.15], [3.298, 2.149, 19.05], [6.551, 4.554, 18.732], [6.209, 2.759, 20.459], [4.381, 4.549, 22.078], [2.331, 8.321, 15.576], [9.631, 4.554, 22.076], [3.127, 8.047, 23.663], [9.313, 7.916, 18.134], [0.261, 2.865, 15.996], [9.634, 8.046, 22.078], [0.937, 6.433, 14.317], [3.123, 1.047, 23.66], [6.902, 1.049, 22.274], [10.339, 6.022, 18.659], [0.541, 9.797, 22.558], [5.792, 6.298, 22.562], [2.278, 8.279, 20.07], [7.718, 7.979, 20.211], [9.628, 1.053, 22.075], [1.656, 4.549, 22.273], [9.667, 9.801, 24.026], [9.665, 2.801, 24.027], [6.153, 6.465, 20.448], [9.669, 6.298, 24.033], [7.058, 9.423, 15.527], [6.528, 6.237, 16.898], [1.864, 1.25, 20.005], [7.917, 4.306, 20.293], [6.906, 4.55, 22.272], [3.91, 4.917, 18.334], [6.572, 8.223, 18.472], [3.929, 7.679, 19.096], [4.377, 1.048, 22.077], [7.228, 6.298, 24.09], [4.418, 9.799, 24.035], [4.18, 9.522, 17.102], [7.918, 7.792, 16.328], [8.373, 1.049, 23.659], [8.714, 9.756, 20.127], [4.418, 6.296, 24.031], [8.377, 8.048, 23.662], [1.661, 8.048, 22.272], [3.124, 4.546, 23.662], [7.225, 2.8, 24.089], [6.908, 8.047, 22.273], [5.788, 2.8, 22.561], [7.227, 9.797, 24.088], [7.524, 0.942, 19.943], [0.945, 4.234, 18.246], [5.789, 9.797, 22.562], [9.87, 8.251, 15.513], [3.341, 10.03, 20.033], [0.538, 2.799, 22.558], [8.839, 5.685, 16.295], [8.375, 4.549, 23.661], [1.652, 1.048, 22.271], [10.005, 2.742, 17.742], [0.54, 6.299, 22.562], [8.084, 2.934, 16.837], [5.402, 6.348, 18.586], [4.383, 8.054, 22.08], [4.415, 2.798, 24.03], [5.225, 1.308, 14.902], [9.004, 4.514, 18.511], [6.062, 9.534, 13.37], [7.814, 7.015, 14.337], [1.022, 4.147, 14.56], [4.785, 3.496, 15.016], [9.711, 3.46, 11.437], [0.566, 5.72, 11.852], [0.852, 2.74, 20.565], [1.604, 9.081, 17.976], [1.046, 8.61, 12.382], [3.586, 0.666, 14.711], [3.909, 9.748, 13.791], [2.388, 0.402, 15.955], [6.143, 0.827, 12.097], [9.622, 7.739, 13.374], [8.742, 3.079, 12.85], [0.878, 7.345, 15.812], [6.648, 4.373, 14.767], [7.616, 4.637, 17.209], [8.583, 0.55, 17.972], [6.232, 9.736, 20.528], [6.847, 1.153, 16.481], [2.849, 4.435, 15.764], [5.39, 2.893, 16.917], [8.094, 5.292, 14.717], [2.363, 4.882, 17.412], [9.32, 4.279, 13.946], [2.857, 7.964, 13.374], [0.8, 9.756, 20.366]]}, "notes_on_the_results": {"known_limit": "Where our DFT code holds a lanthanide's 4f shell in the core, it uses pslibrary's PAW files with an added f projector. That projector was set by agreement with VASP, so a repeat in VASP isn't wholly independent. "}, "run_times": ["melt and quench of 2 cells with the learned potential PET-MAD, 64 runs (174 atoms): 2,247 to 5,195 s each on 4 vCPUs (AMD EPYC, Intel Xeon).", "r²SCAN relaxation in our DFT code, 128 runs (174 atoms): 154 to 872 s each on 16 vCPUs (AMD EPYC, Intel Xeon).", "HSE06 single point in our DFT code, 4 runs (174 atoms): 819 to 1,365 s each on 16 vCPUs (AMD EPYC, Intel Xeon)."]}